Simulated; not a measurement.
{"formula": "ScFe6Sn6", "space_group": "P6/mmm", "property": "Raman spectrum", "method": {"name": "harmonic modes at Γ, from force constants by displacements in r²SCAN", "program": "The DFT code, with our own scripts for the modes and their symmetries", "known_error": "In our tests on 8 metals, half of 23 measured Raman lines were met within 2.1%, but three were 13 to 15% off."}, "notes": ["The lines' areas aren't calculated.", "Scattering by magnons is left out.", "The k-points can move a metal's low modes far: in our tests a denser mesh raised one by half in one metal, and made a large imaginary one real in another.", "The values leave out spin–orbit coupling.", "The remaining notes are on the crystal's structure and ground state.", "r²SCAN puts the magnetic metals Cr, Fe and Co too low in energy beside many of their compounds, so one that has been made can seem unstable, most of all where that element is among its competing phases. r²SCAN puts grey tin, the reference for Sn, about 0.1 eV per atom too far below white tin, the metal (against the real difference in Mehl et al., arXiv:2010.07168). So a metal's formation energy can be about 0.1 eV too high for each Sn atom, as our fit to measured intermetallics also finds, with a wide scatter. That changes its energy above the hull only where elemental Sn is a competing phase.", "r²SCAN can give a metal moments that are too large, or that the real one lacks, and can choose the wrong order."], "caution": "Some of these results are doubtful; see the notes after them.", "structure": {"cell": {"a": 5.367, "c": 8.91}, "sites": [["Sc", "1a", 0, 0, 0], ["Fe", "6i", 0.5, 0, 0.2467], ["Sn", "2c", "1/3", "2/3", 0], ["Sn", "2d", "1/3", "2/3", 0.5], ["Sn", "2e", 0, 0, 0.3311]], "relaxed_in": "r²SCAN", "starting_structure": "a calculated one from the Materials Project"}, "values": {"lines_allowed_by_symmetry": 8, "strongest_line_cm-1": null, "strongest_line_percent_of_area": null, "strongest_line_efficiency_1e-9_per_cm_per_sr": null, "total_efficiency_1e-9_per_cm_per_sr": null, "lines": [{"frequency_cm-1": 86, "symmetry": "E1g", "kinetic_energy_and_motion": "Sn 61%, Fe 39%"}, {"frequency_cm-1": 132, "symmetry": "E2g", "kinetic_energy_and_motion": "Sn 89%"}, {"frequency_cm-1": 150, "symmetry": "A1g", "kinetic_energy_and_motion": "Sn 99%"}, {"frequency_cm-1": 151, "symmetry": "E1g", "kinetic_energy_and_motion": "Fe 88%"}, {"frequency_cm-1": 152, "symmetry": "E2g", "kinetic_energy_and_motion": "Sn 99%"}, {"frequency_cm-1": 207, "symmetry": "A1g", "kinetic_energy_and_motion": "Fe 99%"}, {"frequency_cm-1": 208, "symmetry": "E1g", "kinetic_energy_and_motion": "Fe 73%, Sn 27%"}, {"frequency_cm-1": 250, "symmetry": "E2g", "kinetic_energy_and_motion": "Fe 88%"}], "optical_modes_by_where_symmetry_allows_them": {"Raman": "2A1g + 3E1g + 3E2g", "infrared": "4A2u + 5E1u", "neither Raman nor infrared": "3B1g + B1u + B2g + B2u + E2u"}}, "ground_state": {"method": "r²SCAN", "program": "dft", "energy_above_hull_meV_per_atom": 51, "magnetic_order": "antiferromagnetic"}, "notes_on_the_results": {"notes": ["In r²SCAN the crystal has no gap, so any laser would be in resonance.", "A separate calculation of its harmonic spectrum, by frozen waves, found no imaginary mode at its own wavevectors."]}, "run_times": {"this_property": ["r²SCAN finite-difference Γ-point phonons with their ground state (13 atoms, 486 k-points, spin-polarised): 19 min on 16 vCPUs (AMD EPYC)."]}}